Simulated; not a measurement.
{"formula": "TiPtZn2", "space_group": "F-43m", "property": "orbital make-up of the electronic states", "method": {"name": "r²SCAN, with Löwdin's projections of the states", "program": "our DFT code", "known_error": "In our tests on 61 crystals, our DFT code and VASP agreed within 0.05 eV on a centre and 1 point on a share nine times in ten, but another choice of orbitals often changes a share by 10 to 60% of itself, and typically moves a centre by 0.1 eV, or by 0.3 for an early metal's d and 0.7 for a metal's p."}, "notes": ["Our DFT code projects the states on free atoms' orbitals, made orthogonal by Löwdin's method, and our own script averages over energy, so counts and shares are approximate.", "A shell's centre is the mean energy of the middle 80% of its filled states, over all its element's atoms, and its marks are the means around their 10% and 90% points. Its count includes its share of the bonds, so a formally empty shell has one too.", "In our tests against measurement (in arXiv:1505.05245 and arXiv:2007.11150), r²SCAN put the d states of Zn and Cd 1.6 to 3.2 eV too high.", "Energies are from the Fermi level, and states are counted down to −12 eV, or −17 for Ti 3d and Zn 3d. A shell may have gaps between its marks, so its centre is a mean and needn't be a level. Weight in a distant band can pull a mark far out, and the centre too.", "Densities of states are of both spins, and are converged to about 5%, except beside narrow peaks and in dips. Those at the Fermi level are averaged over about 0.1 eV, so beside a steep edge they take in its tail.", "The rest of the states lies in shells that aren't named, such as most elements' outer s, or in no orbital, as between the atoms. Most metals' empty p shells aren't projected on, so their neighbours' counts and shares take in part of that weight.", "These states are calculated without spin–orbit coupling, which would split Pt 5d."], "values": {"filled_shells": {"Ti 3d": {"electrons_per_atom": 3.2, "centre_eV": -1.91, "lower_mark_eV": -5.6, "upper_mark_eV": -0.2}, "Pt 5d": {"electrons_per_atom": 9.1, "centre_eV": -3.87, "lower_mark_eV": -5.7, "upper_mark_eV": -2.5}, "Zn 3d": {"electrons_per_atom": 10.0, "centre_eV": -7.52, "lower_mark_eV": -7.9, "upper_mark_eV": -6.8}}, "states_at_the_fermi_level_per_eV_per_atom": 0.38, "mean_states_per_eV_per_atom_in_ranges_from_the_fermi_level": {"−1.5 to 0 eV": 0.56, "−0.3 to 0 eV": 0.67, "0 to 0.3 eV": 0.15, "0 to 1.5 eV": 0.62}, "shares_at_the_fermi_level_percent": {"Ti 3d": 70, "Pt 5d": 10, "Zn 3d": 1, "the rest": 18}, "states_at_the_fermi_level_per_eV_per_atom_of_its_element": {"Ti 3d": 1.06, "Pt 5d": 0.16, "Zn 3d": 0.011}}, "structure": {"cell": {"a": 6.15}, "sites": [["Ti", "4a", 0, 0, 0], ["Pt", "4c", 0.25, 0.25, 0.25], ["Zn", "4b", 0.5, 0.5, 0.5], ["Zn", "4d", 0.75, 0.75, 0.75]], "relaxed_in": "r²SCAN", "starting_structure": "a calculated one from the Open Quantum Materials Database"}, "ground_state": {"method": "r²SCAN", "program": "our DFT code", "energy_above_hull_meV_per_atom": 10, "magnetic_order": "none"}, "notes_on_the_results": {"notes": ["Within 1.5 eV of the Fermi level the density of states, per eV and atom and averaged over about 0.1 eV, is highest (2.26) at +1.45 eV. Within 1.5 eV of the Fermi level it is lowest (0.11) at +0.20 eV."]}, "run_times": {"this_property": ["Our DFT code, r²SCAN single point with density of states (4 atoms, 10×10×10 k-mesh, 19×19×19 k-mesh for the density of states): 17 s on 4 vCPUs (AMD EPYC)."]}}